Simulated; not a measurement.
{"formula": "Ti9Te16", "space_group": "P2/m", "property": "relaxed structure and formation energy", "method": {"name": "r²SCAN+rVV10", "program": "dft", "known_error": "On compounds with a large volume per atom in our tests, it missed measured formation enthalpies by 0.06 eV per atom and volumes by 1.7% on average. Its competing phases and elements may have used any of our builds. Put on one zero, their energies agreed within 0.13 meV per atom in nine of ten, but about one magnetic run in fifty ended in another state."}, "notes": ["A learned potential took the relaxation's first steps, and DFT finished it. No distortion of lower symmetry was looked for, except any that an order of spins or orbitals brings, so the crystal may be unstable against one.", "The values with spin–orbit coupling rest on a further run, with no atom moved and the spins started along c. All the others leave it out.", "The hull is built from a list of measured and predicted phases of these elements, in the same method. Most of those were relaxed by a learned potential and then loosely by DFT, which in a few left the potential's cell as it was.", "In our tests the cohesive energies of 22 transition metals missed by 0.4 eV per atom on average, and a compound carries its elements' errors in proportion.", "The states at the Fermi level are averaged over about 0.1 eV.", "A label such as Ti1 counts that element's sites, in the structure's order.", "The formation energy is relative to ω-Ti (lower in r²SCAN+rVV10 than its usual form) and trigonal Te.", "Our list of phases has no other structure of this formula, so none was compared."], "caution": "Some of these results are doubtful; see the notes after them.", "values": {"formation_energy_eV_per_atom": -0.843, "energy_above_hull_meV_per_atom": 6, "cohesive_energy_eV_per_atom": 4.22, "band_gap_eV": 0.0, "states_at_fermi_level_per_eV_per_atom": 0.51, "unenhanced_sommerfeld_coefficient_mJ_per_K2_per_mol_of_atoms": 1.19, "density_g_per_cm3": 6.22, "volume_Å3_per_atom": 26.4, "magnetic_order": "ferromagnetic", "kind_of_order_is_decided_in_this_method": false, "net_moment_μB_per_formula_unit": 1.43, "formation_energy_with_spin_orbit_eV_per_atom": -0.839, "band_gap_with_spin_orbit_eV": 0.0, "states_at_fermi_level_with_spin_orbit_per_eV_per_atom": 0.53, "dimensions_of_bonding": 3, "is_polar": false, "nearest_neighbours_Å": {"Ti–Te": 2.72}, "neighbours": {"Ti1": "6 Te (4 at 2.75 and 2 at 2.77 Å) and 2 Ti at 3.13 Å [TiTe₆ octahedron]", "Ti2, Ti3 and Ti5": "6 Te at 2.72 to 2.82 Å [TiTe₆ octahedron, angles 83 to 96°]", "Ti4": "6 Te (2 at 2.79, 2 at 2.80 and 2 at 2.81 Å) and 1 Ti at 3.13 Å [TiTe₆ octahedron, angles 84 to 93°]", "Te1, Te3 and Te6": "3 Ti at 2.72 to 2.81 Å", "Te2 and Te5": "4 Ti at 2.75 to 2.82 Å", "Te4": "3 Ti (2 at 2.73 and 1 at 2.76 Å)"}, "lowest_mixture_of_other_formulas": [{"formula": "Ti5Te8", "space_group": "C2/m", "share_of_atoms": 0.52, "formation_energy_eV_per_atom": -0.867, "structure_is_from": "the Materials Project"}, {"formula": "TiTe2", "space_group": "P-3m1", "share_of_atoms": 0.48, "formation_energy_eV_per_atom": -0.83, "structure_is_from": "the Materials Project"}], "energy_above_that_mixture_meV_per_atom": 6}, "structure": {"cell": {"a": 9.243, "b": 7.682, "c": 9.298, "beta": 91.2}, "sites": [["Ti", "1a", 0, 0, 0], ["Ti", "2j", 0.5, 0.2625, 0], ["Ti", "2k", 0, 0.2446, 0.5], ["Ti", "2m", 0.2412, 0, 0.241], ["Ti", "2n", 0.2577, 0.5, 0.2434], ["Te", "2m", 0.2147, 0, 0.5407], ["Te", "2m", 0.2933, 0, 0.9457], ["Te", "2n", 0.2117, 0.5, 0.5357], ["Te", "2n", 0.2848, 0.5, 0.9488], ["Te", "4o", 0.031, 0.257, 0.2045], ["Te", "4o", 0.459, 0.2476, 0.2939]], "relaxed_in": "r²SCAN+rVV10", "before_relaxation": {"source": "a guess, made by putting other elements into another crystal's structure, and relaxing or resizing it with learned potentials", "space_group": "P2/m", "cell": {"a": 9.378, "b": 7.747, "c": 9.424, "beta": 90.75}, "sites": [["Ti", "1a", 0, 0, 0], ["Ti", "2j", 0.5, 0.2634, 0], ["Ti", "2k", 0, 0.2464, 0.5], ["Ti", "2m", 0.241, 0, 0.2388], ["Ti", "2n", 0.2573, 0.5, 0.2413], ["Te", "2m", 0.211, 0, 0.5345], ["Te", "2m", 0.2944, 0, 0.9463], ["Te", "2n", 0.2099, 0.5, 0.5323], ["Te", "2n", 0.2883, 0.5, 0.9493], ["Te", "4o", 0.0318, 0.2562, 0.205], ["Te", "4o", 0.4548, 0.2467, 0.2902]]}}, "notes_on_the_results": {"notes": ["Through its 6 Te, Ti1 shares faces with 2 Ti, and corners with 12 Ti (Ti–Te–Ti 129 to 130°). Through their 6 Te, Ti2, Ti3 and Ti5 each share edges with 6 Ti, and corners with 2 Ti (Ti–Te–Ti 129 to 130°). Through its 6 Te, Ti4 shares a face with 1 Ti, and edges with 6 Ti.", "The relaxed crystal is itself among the listed phases, one built by analogy with a form of Rh₉Te₁₆.", "The magnetic order is undecided, since the lowest states are too close to rank with confidence. DFT often gives a metal weak moments that the real one lacks, so this one's may not be real."]}, "run_times": {"relaxation_and_ground_state": ["The learned potential PET-MAD, first guess at the structure, which DFT may not use (25 atoms): 13 s on 4 vCPUs (AMD EPYC).", "r²SCAN+rVV10 single point, 23 runs: from 13 s (25 atoms, 54 k-points, light settings) to 9.5 min (50 atoms, 192 k-points, spin-polarised) on 16 vCPUs (AMD EPYC), summing to 46 min.", "r²SCAN+rVV10 relaxation, 2 runs (25 atoms, 54 k-points, spin-polarised, 6 steps): 72 to 92 s each on 16 vCPUs (AMD EPYC).", "r²SCAN+rVV10 single point, 4 runs (50 atoms, spin-polarised, light settings): from 5.2 min (24 k-points) to 13 min (32 k-points) on 16 vCPUs (AMD EPYC), summing to 37 min.", "r²SCAN+rVV10 single point with band energies (25 atoms, 384 k-points, bands at 127 k-points, spin-polarised): 4.0 min on 16 vCPUs (AMD EPYC).", "r²SCAN+rVV10 single point with density of states (25 atoms, 36 k-points, 288-point k-mesh for the density of states, spin-polarised): 77 s on 16 vCPUs (AMD EPYC).", "r²SCAN+rVV10+SOC single point with density of states (25 atoms, 36 k-points, 288-point k-mesh for the density of states): 4.5 min on 16 vCPUs (AMD EPYC).", "Together these used 26 vCPU-hours."]}}